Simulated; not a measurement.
{"formula": "La2N2Se", "space_group": "C2/c", "property": "surface energy and band edges", "of": {"face": "(1 0 1)", "termination": "La, with N2Se at 0.25 Å beneath it as cut"}, "method": {"name": "r²SCAN on a slab, with HSE06 for the band edges that are marked so", "program": "dft", "known_error": "In our tests on ten faces, ionisation energies were on average 0.4 eV off in HSE06 and 0.8 in r²SCAN, and up to 1.1 and 1.7 too low (MgO), and seven faces' affinities 0.3 and 0.4 eV off on average, and up to 0.9 and 1.2; the surface energy is untested."}, "notes": ["The cut breaks 11.1 La–N (2.60 to 2.68 Å) and 5.6 La–Se (3.09 Å) bonds per nm², for the two new faces together.", "The slab is bare and stoichiometric. A learned potential (PET-OMat) chose its cut and starting positions, from which r²SCAN relaxed it, with its middle held. A reconstruction may have been missed."], "structure": {"cell": {"a": 14.236, "b": 4.257, "c": 6.76, "beta": 100.94}, "sites": [["La", "8f", 0.1474, 0.2162, 0.148], ["N", "8f", 0.2226, 0.3677, 0.5305], ["Se", "4e", 0, 0.7237, 0.25]], "relaxed_in": "r²SCAN", "starting_structure": "a calculated one from the Alexandria database", "slab": {"atoms": 60, "thickness_A": 16.8, "surface_cell": {"a": 4.26, "b": 16.88, "gamma": 90.0}}}, "values": {"surface_energy_J_per_m2": 0.65, "ionisation_energy_eV": 2.52, "electron_affinity_eV": 1.66, "ionisation_energy_hse06_eV": 2.72, "electron_affinity_hse06_eV": 1.45, "gap_at_face_eV": 0.86, "tensile_surface_stress_averaged_over_directions_N_per_m": 1.8, "outer_atoms_move_out_from_slab_middle_A": {"La": -0.17}}, "ground_state": {"method": "r²SCAN", "program": "dft", "energy_above_hull_meV_per_atom": 0, "magnetic_order": "none"}, "notes_on_the_results": {"notes": ["The remaining notes are on the crystal's structure and ground state.", "At its size, the gap in r²SCAN is typically 20 to 40% too narrow, by our tests, and can be under half the real one."]}, "run_times": {"this_property": ["The learned potential PET-OMat, first guess at the structure, which DFT may not use (10 atoms): 11 s on 4 vCPUs (AMD EPYC).", "The learned potential PET-OMat, screening and relaxations of candidate slabs, 3 runs (at most 128 atoms): from 73 s (1 face) to 11 min (15 faces) on 16 vCPUs (AMD EPYC), summing to 13 min.", "r²SCAN relaxation in a fixed cell, 9 runs (cell with vacuum): from 21 s (20 atoms, 18 k-points, 7 steps) to 81 s (60 atoms, 12 k-points, 7 steps) on 16 vCPUs (AMD EPYC), summing to 7.1 min.", "r²SCAN single point, 12 runs: from 15 s (20 atoms, 84 k-points) to 63 s (30 atoms, 104 k-points, cell with vacuum) on 16 vCPUs (AMD EPYC), summing to 6.9 min.", "r²SCAN single point, 4 runs: from 29 s (10 atoms, 192 k-points) to 39 s (40 atoms, 4 k-points, cell with vacuum) on 4 vCPUs (AMD EPYC), summing to 2.1 min.", "r²SCAN single point with band energies, 3 runs (60 atoms, cell with vacuum): from 95 s (16 k-points, bands at 17 k-points) to 1.8 min (14 k-points, bands at 21 k-points) on 16 vCPUs (AMD EPYC), summing to 5.2 min.", "r²SCAN single point with band energies, 2 runs (10 atoms, bands at 1 k-point): 12 s (80 k-points) and 14 s (135 k-points) on 4 vCPUs (AMD EPYC).", "HSE06 single point with band energies (10 atoms, 80 k-points, bands at 3 k-points): 26 s on 16 vCPUs (AMD EPYC).", "HSE06 single point, 4 runs (cell with vacuum): from 50 s (20 atoms, 15 k-points) to 3.6 min (40 atoms, 8 k-points) on 16 vCPUs (AMD EPYC), summing to 7.3 min.", "Together these used 11 vCPU-hours.", "These runs were for 4 cuts of its faces together."]}}